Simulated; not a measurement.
{"formula": "Pb2ZnSi2O7", "space_group": "P-42_1m", "property": "relaxed structure and formation energy", "method": {"name": "r²SCAN", "program": "dft", "known_error": "On oxides and halides in our tests, it missed measured formation enthalpies by 0.07 eV per atom and volumes by 1% on average. Its competing phases and elements may have used any of our builds. Put on one zero, their energies agreed within 0.13 meV per atom in nine of ten, but about one magnetic run in fifty ended in another state."}, "notes": ["A learned potential took the relaxation's first steps, and DFT finished it. No distortion of lower symmetry was looked for, except any that an order of spins or orbitals brings, so the crystal may be unstable against one.", "The values with spin–orbit coupling rest on a further run, with no atom moved. All the others leave it out. In our tests on four compounds of Pb, formation energies lay 0.12 eV per atom below measured enthalpies on average without the coupling, and 0.03 below with it.", "The hull is built from a list of measured and predicted phases of these elements, in the same method. Most of those were relaxed by a learned potential and then loosely by DFT, which in a few left the potential's cell as it was.", "Without spin–orbit coupling, which lowers free atoms of Tl, Pb, Bi and Po, the cohesive energy is too high.", "A label such as O1 counts that element's sites, in the structure's order.", "The formation energy is relative to fcc Pb, hcp Zn, diamond Si and O₂ molecules.", "Our list of phases has no other structure of this formula, so none was compared.", "The gap in r²SCAN is typically 20 to 30% too narrow, by our tests.", "With spin–orbit coupling a gap in r²SCAN is usually too narrow, so it needn't be nearer the real one than the gap without."], "structure": {"cell": {"a": 8.028, "c": 5.291}, "sites": [["Pb", "4e", 0.1732, 0.6732, 0.4945], ["Zn", "2a", 0, 0, 0], ["Si", "4e", 0.3573, 0.8573, 0.0471], ["O", "2c", 0, 0.5, 0.8959], ["O", "4e", 0.337, 0.837, 0.7473], ["O", "8f", 0.0816, 0.1897, 0.8022]], "relaxed_in": "r²SCAN", "before_relaxation": {"source": "a guess, made by putting other elements into another crystal's structure, and relaxing or resizing it with learned potentials", "space_group": "P-42_1m", "cell": {"a": 8.039, "c": 5.28}, "sites": [["Pb", "4e", 0.1728, 0.6728, 0.4934], ["Zn", "2a", 0, 0, 0], ["Si", "4e", 0.3576, 0.8576, 0.0466], ["O", "2c", 0, 0.5, 0.8947], ["O", "4e", 0.3382, 0.8382, 0.7459], ["O", "8f", 0.0819, 0.1897, 0.803]]}}, "values": {"formation_energy_eV_per_atom": -2.255, "energy_above_hull_meV_per_atom": 1, "cohesive_energy_eV_per_atom": 5.28, "band_gap_eV": 3.41, "gap_is_direct": true, "least_direct_gap_eV": 3.41, "density_g_per_cm3": 6.31, "volume_Å3_per_atom": 14.21, "magnetic_order": "none", "formation_energy_with_spin_orbit_eV_per_atom": -2.2, "band_gap_with_spin_orbit_eV": 3.17, "least_direct_gap_with_spin_orbit_eV": 3.17, "dimensions_of_bonding": 3, "is_polar": false, "nearest_neighbours_Å": {"Si–O": 1.6, "Zn–O": 1.96, "Pb–O": 2.29}, "neighbours": {"Pb": "8 O (3 at 2.29 to 2.52 and 5 at 2.84 to 2.99 Å)", "Zn": "4 O at 1.96 Å [ZnO₄ tetrahedron, angles 107 to 115°]", "Si": "4 O (1 at 1.60, 2 at 1.64 and 1 at 1.65 Å) [SiO₄ tetrahedron, angles 105 to 115°]", "O1": "2 Si at 1.65 Å (159° apart) and 2 Pb at 2.89 Å", "O2": "1 Si at 1.60 Å and 3 Pb (1 at 2.29 and 2 at 2.99 Å)", "O3": "1 Si at 1.64 Å, 1 Zn at 1.96 Å (Si–O–Zn 119°) and 2 Pb at 2.52 and 2.84 Å"}, "shortest_distances_of_other_pairs_Å": {"Zn–Si": 3.1, "Pb–Si": 3.16, "Si–Si": 3.24, "Pb–Pb": 3.93, "Pb–Zn": 3.96}, "lowest_mixture_of_other_formulas": [{"formula": "PbZnSiO4", "space_group": "Pna2_1", "share_of_atoms": 0.583, "formation_energy_eV_per_atom": -2.174, "structure_is_from": "the Materials Project"}, {"formula": "PbSiO3", "space_group": "P2/c", "share_of_atoms": 0.417, "formation_energy_eV_per_atom": -2.371, "structure_is_from": "the Materials Project"}], "energy_above_that_mixture_meV_per_atom": 1}, "notes_on_the_results": {"notes": ["Through its 8 O, Pb shares a face with 1 Pb, edges with 4 Pb and 3 Si, and corners with 4 Zn and 3 Si. Through its 4 O, Zn shares corners with 8 Pb and 4 Si. Through its 4 O, Si shares edges with 3 Pb, and corners with 3 Pb, 2 Zn and 1 Si (Si–O–Si 159°).", "The relaxed crystal is itself among the listed phases, one built by analogy with a form of Sr₂ZnSi₂O₇.", "No moments survive from a start with parallel spins.", "The band gap is direct, at Z."]}, "run_times": {"relaxation_and_ground_state": ["The learned potential PET-MAD, first guess at the structure, which DFT may not use (24 atoms): 14 s on 4 vCPUs (AMD EPYC).", "r²SCAN single point, 3 runs (24 atoms): from 13 s (16 k-points) to 34 s (24 k-points, spin-polarised) on 4 vCPUs, summing to 65 s.", "r²SCAN relaxation (24 atoms, 24 k-points, 5 steps): 25 s on 4 vCPUs (AMD EPYC).", "r²SCAN single point with band energies (24 atoms, 24 k-points, bands at 39 k-points): 11 s on 16 vCPUs (Intel Xeon).", "r²SCAN single point with band energies (24 atoms, 24 k-points, bands at 3 k-points): 19 s on 4 vCPUs (Intel Xeon).", "r²SCAN+SOC single point with band energies, 2 runs (24 atoms, 16 k-points): 13 s (bands at 9 k-points) and 19 s (with a search for the band edges over many further k-points) on 16 vCPUs.", "Together these used 20 vCPU-minutes."]}}